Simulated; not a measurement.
{"formula": "Y2CF2", "space_group": "P-3m1", "property": "lattice thermal conductivity", "of": {"temperature_K": 300}, "method": {"name": "the phonons' Boltzmann equation with three-phonon, four-phonon and isotope scattering, and wave-like tunnelling between branches, on forces from r²SCAN", "program": "The DFT code, phono3py 4.13 and FourPhonon 1.3, with our own scripts for the force constants", "known_error": "In our test of r²SCAN near 300 K on 44 crystals that are bonded in three dimensions, it lay typically 13% above single crystals' measured values and 50% above polycrystals', and one in ten was off by a factor of 2."}, "notes": ["The crystal is taken as perfectly ordered, and any mixing of its elements on one kind of site, as in a solid solution, would usually lower the conductivity, and greatly if their masses differ widely.", "The conductivity is a mean over directions, for the perfect lattice as it is at 0 K, whether or not that survives to this temperature.", "The force constants were fitted to the forces in 114 randomly displaced supercells, with Born charges found by perturbation theory with r²SCAN.", "The strongest bonds set the cubic forces' share, which says little of a loosely held atom.", "The carriers' medians are weighted by the heat that each mode carries, and that of the free path needn't be the product of the other two. These medians follow whichever modes still carry the heat, so more scattering can raise them.", "Branches are counted from the lowest at each wavevector.", "The phonons' mesh has 2,601 wavevectors, and a listed mode's share of the heat is that of all its equivalent wavevectors together. The modes nearest Γ also stand for the longer waves that the mesh misses, so their shares, and those of the lowest frequencies, depend on the mesh.", "Tunnelling between branches is in the conductivity, and is left out of the shares of the heat and of the medians.", "The grains' walls are taken to scatter every phonon. The values by axis within one grain have the bulk crystal's tunnelling.", "Wavevectors q are in the reciprocal axes of the conventional cell.", "The remaining notes are on the crystal's structure and ground state.", "The gap in r²SCAN is typically 20 to 30% too narrow, by our tests."], "values": {"conductivity_W_per_m_K": 7.6, "conductivity_by_axis_W_per_m_K": {"a": 8.7, "b": 8.7, "c": 5.4}, "isotopically_pure_conductivity_W_per_m_K": 7.6, "conductivity_in_100_nm_grains_W_per_m_K": 5.5, "conductivity_by_axis_within_one_100_nm_grain_W_per_m_K": {"a": 6.2, "b": 6.2, "c": 4.0}, "frequency_below_which_heat_is_carried_in_100_nm_grains_cm-1": {"50%": 123, "90%": 252}, "percent_of_heat_by_the_lowest_three_branches_in_100_nm_grains": 63, "lattice_thermal_diffusivity_mm2_per_s": 3.2, "isochoric_heat_capacity_MJ_per_m3_K": 2.41, "heat_carriers": {"median_free_path_nm": 19, "median_speed_km_per_s": 3.3, "median_lifetime_ps": 5.5, "percent_of_heat_capacity_that_carries_half_the_heat": 1.7}, "frequency_below_which_heat_is_carried_cm-1": {"50%": 90, "90%": 219}, "percent_of_heat_by_frequency_cm-1": {"0 to 50": 25, "50 to 100": 29, "100 to 150": 17, "150 to 200": 16, "200 to 250": 5, "250 to 300": 2, "300 to 350": 1, "over 350": 5}, "percent_of_heat_by_branch": {"1": 19, "2": 24, "3": 29, "4": 8, "5": 6, "6": 2, "7 to 15": 11}, "modes_that_carry_the_most_heat": [{"branch": 3, "at": "q = (1/17, 0, 0)", "equivalent_wavevectors": 6, "frequency_cm-1": 40, "speed_km_per_s": 6.5, "lifetime_ps": 50, "percent_of_heat": 6.6}, {"branch": 1, "at": "q = (1/17, 0, 0)", "equivalent_wavevectors": 6, "frequency_cm-1": 23, "speed_km_per_s": 3.7, "lifetime_ps": 86, "percent_of_heat": 3.8}, {"branch": 3, "at": "q = (1/17, 0, 1/9)", "equivalent_wavevectors": 6, "frequency_cm-1": 57, "speed_km_per_s": 6.5, "lifetime_ps": 24, "percent_of_heat": 2.8}, {"branch": 2, "at": "q = (0, 1/17, 1/9)", "equivalent_wavevectors": 6, "frequency_cm-1": 35, "speed_km_per_s": 4.0, "lifetime_ps": 46, "percent_of_heat": 2.0}, {"branch": 3, "at": "q = (1/17, 1/17, 1/9)", "equivalent_wavevectors": 12, "frequency_cm-1": 79, "speed_km_per_s": 6.2, "lifetime_ps": 11, "percent_of_heat": 1.9}, {"branch": 2, "at": "q = (1/17, 0, 0)", "equivalent_wavevectors": 6, "frequency_cm-1": 25, "speed_km_per_s": 4.0, "lifetime_ps": 37, "percent_of_heat": 1.9}, {"branch": 3, "at": "q = (0, 1/17, 1/9)", "equivalent_wavevectors": 6, "frequency_cm-1": 54, "speed_km_per_s": 6.2, "lifetime_ps": 15, "percent_of_heat": 1.6}, {"branch": 3, "at": "q = (1/17, 1/17, 0)", "equivalent_wavevectors": 6, "frequency_cm-1": 69, "speed_km_per_s": 6.2, "lifetime_ps": 16, "percent_of_heat": 1.5}], "heat_capacity_weighted_anharmonic_linewidth_percent_of_frequency": 2.2, "cubic_forces_at_classical_thermal_displacements_percent_of_harmonic": 15, "four_phonon_percent_of_heat_carrying_phonons_scattering": 7, "tunnelling_percent_of_conductivity": 3}, "structure": {"cell": {"a": 3.664, "c": 6.322}, "sites": [["Y", "2d", "1/3", "2/3", 0.2141], ["C", "1a", 0, 0, 0], ["F", "2d", "1/3", "2/3", 0.6127]], "relaxed_in": "r²SCAN", "starting_structure": "a calculated one from the Open Quantum Materials Database"}, "ground_state": {"method": "r²SCAN", "program": "dft", "energy_above_hull_meV_per_atom": 0, "magnetic_order": "none"}, "notes_on_the_results": {"notes": ["The conductivity would be 8% higher without four-phonon scattering, and unchanged in the relaxation-time approximation.", "Our own correction for the longest sound waves, which phono3py's mesh samples poorly, gives 10% of the conductivity.", "Tunnelling isn't calculated again for the mean values without four-phonon scattering, with one isotope of each element and in grains, but is held at 0.24 W/(m K).", "By the fitted force constants, the lowest optical mode at Γ is 139 cm⁻¹, moving the atoms mostly perpendicular to c, with 98% of its kinetic energy on Y; and the lowest mode of the waves that double the cell, at A, is 78 cm⁻¹, moving the atoms mostly perpendicular to c, with 93% of its kinetic energy on Y.", "A separate calculation of its harmonic spectrum, by frozen waves, found no imaginary mode at its own wavevectors."]}, "run_times": {"this_property": ["Drawing of randomly displaced supercells: 1 s on 4 vCPUs (AMD EPYC).", "r²SCAN single point, 114 runs: from 10 s (20 atoms, 20 k-points) to 27 s (30 atoms, 18 k-points) on 4 vCPUs (AMD EPYC), summing to 32 min.", "r²SCAN single point, 4 runs (30 atoms): from 14 s to 16 s (both of those: 36 k-points) on 16 vCPUs, summing to 61 s.", "r²SCAN DFPT permittivity and Born charges with their ground state (5 atoms, 243 k-points, further k-points of its own for the field's response): 17 s on 4 vCPUs (AMD EPYC).", "phono3py and FourPhonon, phonon Boltzmann transport with three-phonon scattering and randomly sampled four-phonon processes, after a fit of force constants to given forces (5 atoms, 2,601 three-phonon q-points): 2.5 min on 16 vCPUs (Intel Xeon).", "Together these used 3.1 vCPU-hours."]}}